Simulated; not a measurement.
{"formula": "Na2VPN4", "space_group": "I-4", "property": "effective masses", "method": {"name": "r²SCAN without spin–orbit coupling or phonons, as the bare bands' conductivity masses, averaged over each edge's carriers at 300 K", "program": "The DFT code and BoltzTraP2 26.3.1", "known_error": "In our tests against HSE06 with spin–orbit coupling, r²SCAN's mean masses were 8% off for the electrons of 12 semiconductors and 13% off for the holes of nine, which were mostly too light."}, "notes": ["A carrier's mass is the harmonic mean over directions.", "The distance to the next band is the least at one k-point, among the states within 0.1 eV of the edge.", "Coordinates of k are in the reciprocal axes of the conventional cell.", "The remaining notes are on the crystal's structure and ground state.", "The gap in r²SCAN is typically 20 to 30% too narrow, by our tests."], "values": {"electron_mass_mₑ": 2.7, "electron_masses_by_direction_mₑ": {"in the ab plane": 2.9, "along c": 2.4}, "electron_density_of_states_mass_mₑ": 2.6, "effective_density_of_conduction_states_at_300_K_per_cm3": 1.1e+20, "conduction_bottom_at": "zone-boundary point k = (0, 0, 1)", "distance_to_the_next_conduction_band_eV": 0.28, "hole_mass_mₑ": 2.9, "hole_masses_by_direction_mₑ": {"in the ab plane": 2.7, "along c": 3.4}, "hole_density_of_states_mass_mₑ": 5.7, "effective_density_of_valence_states_at_300_K_per_cm3": 3.4e+20, "valence_top_at": "Γ", "distance_to_the_next_valence_band_eV": 0.0}, "structure": {"cell": {"a": 5.077, "c": 7.673}, "sites": [["Na", "2a", 0, 0, 0], ["Na", "2c", 0, 0.5, 0.25], ["V", "2b", 0, 0, 0.5], ["P", "2d", 0, 0.5, 0.75], ["N", "8g", 0.1269, 0.2648, 0.6302]], "relaxed_in": "r²SCAN", "starting_structure": "a calculated one from the Open Quantum Materials Database"}, "ground_state": {"method": "r²SCAN", "program": "dft", "energy_above_hull_meV_per_atom": 10, "magnetic_order": "none"}, "notes_on_the_results": {"notes": ["Two bands meet at the valence top, to within 5 meV."]}, "run_times": {"this_property": ["r²SCAN single point with band energies, 2 runs (8 atoms, 5×5×5 k-mesh): 10 s (bands at 78 k-points) and 15 s (bands at 128 k-points) on 4 vCPUs (Intel Xeon).", "r²SCAN single point with band energies, 3 runs (8 atoms, 5×5×5 k-mesh): from 7 s (bands at 320 k-points) to 10 s (bands at 292 k-points) on 16 vCPUs (Intel Xeon), summing to 26 s.", "BoltzTraP2, band interpolation and Boltzmann transport (8 atoms, 4 bands, 462 irreducible k-points): 8 s on 4 vCPUs (AMD EPYC).", "Together these used 9.1 vCPU-minutes."]}}